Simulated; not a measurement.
{"formula": "AgSnBi", "space_group": "R-3m", "property": "band gap", "method": {"name": "HSE06, without phonons or spin–orbit coupling, but for the values that name the coupling", "program": "dft", "known_error": "In our tests HSE06 closed several narrow gaps, of up to 0.3 eV, and an optical one of 0.75 eV. A zero can also be false where the real crystal has a lower symmetry."}, "values": {"band_gap_eV": 0.0, "band_gap_with_spin_orbit_eV": 0.0}, "structure": {"cell": {"a": 4.474, "c": 29.649}, "sites": [["Ag", "6c", 0, 0, 0.1886], ["Sn", "6c", 0, 0, 0.0953], ["Bi", "6c", 0, 0, 0.2898]], "relaxed_in": "r²SCAN+rVV10", "starting_structure": "a calculated one from the Alexandria database"}, "ground_state": {"method": "r²SCAN+rVV10", "program": "dft", "energy_above_hull_meV_per_atom": 91, "band_gap_eV": 0.0, "band_gap_with_spin_orbit_eV": 0.0, "magnetic_order": "none"}, "notes_on_the_results": {"notes": ["When HSE06 is made self-consistent with spin–orbit coupling, there is still no gap."]}, "run_times": {"this_property": ["HSE06 single point with band energies (6 atoms, 100 k-points, bands at 6 k-points): 51 s on 16 vCPUs (Intel Xeon).", "r²SCAN+SOC single point with band energies (6 atoms, 200 k-points, with a search for the band edges over many further k-points): 21 s on 16 vCPUs (Intel Xeon).", "HSE06+SOC single point with band energies (6 atoms, 100 k-points, bands at 3 k-points): 7.3 min on 16 vCPUs (Intel Xeon).", "r²SCAN single point, 2 runs (6 atoms): 6 s (50 k-points) and 19 s (578 k-points) on 4 vCPUs (Intel Xeon).", "r²SCAN single point with band energies (6 atoms, 338 k-points, bands at 156 k-points): 44 s on 4 vCPUs (Intel Xeon).", "Together these used 2.3 vCPU-hours."]}}